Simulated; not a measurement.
{"series": "The residual resistivity of metals with Zr on sites of the host, about 12 for each 100 of all the crystal's sites", "what_changes": "the host", "about": "These values are gathered from the members' own records, and the series may have further members that aren't given here. A pair of members is compared in the methods that have both. The methods disagree on it if two put it in opposite orders, each by more than any stated margin, and it's otherwise too close to tell if one is within that margin. Signs are counted likewise. A percentage is null where the mean size is within the margin. Agreement between methods doesn't show that they're right.", "quantities": [{"quantity": "the residual resistivity, in µΩ·cm", "methods_and_checks": ["The Kubo–Greenwood formula on plane-wave DFT in VASP, with our own extrapolation from an added scattering rate η to none, in three random supercells of about 200 sites, with their atoms at rest after relaxations by a learned potential and then PBEsol. The cells' scatter leaves a value unsure by several per cent or more, in all the methods alike, so close members' order is unsure. We didn't calculate whether a crystal would hold so much disorder. We compared about 680 of our results with about 3 defects for each 100 sites, in PBEsol, with the dilute limit by another method and program, which they needn't match exactly. In hosts with ample carriers, about 530 defects with no spin gave a median of 0.99 times that limit, with four fifths between 0.78 and 1.22 times, and all between 0.3 and 2.5. Another 70 weak scatterers, whose limit is under 5 µΩ·cm, gave 0.8 to 2.3 times, and 34 that were run with spin 0.2 to 1.9. In semimetals and other hosts with few carriers, 46 gave 0.1 to 3.3 times. That leaves out the cases that we call unresolved and ten whose guests lay in another place, and no larger amount was compared. The functionals share these errors, so their spread is no bound on them. This method narrowly passed its lab check on crystals. r²SCAN (or PBEsol, for three with moments) was off by a factor of 1.32 on average, where our limit for passing is 1.35, against the measured residual resistivities of 21 crystals with 2 to 26% of vacancies or solutes. It gave 0.6 to 1.3 times the measured value, but 3.5 times for one nitride whose perfect crystal is unstable. It put in the right order all ten pairs that differ only in amount, and whose measured values differ by over 20%. None had interstitials or exchanged atoms, and none was of NiAl, TiN, Ru, Mo, Rh or Ir."], "members": [{"member": "Cu (fcc), with 12.0 for each 100 of all its sites", "r²SCAN": 115.0, "PBEsol": 113.0, "LDA": 113.0}, {"member": "Al (fcc), with 12.0 for each 100 of all its sites", "r²SCAN": 68.9, "PBEsol": 67.1, "LDA": 66.9}, {"member": "Mo (bcc), with 12.0 for each 100 of all its sites", "r²SCAN": 12.0, "PBEsol": 11.3, "LDA": 11.1}, {"member": "Rh (fcc), with 12.0 for each 100 of all its sites", "r²SCAN": 39.4, "PBEsol": 38.3, "LDA": 38.2}, {"member": "Ru (hcp), with 12.0 for each 100 of all its sites", "r²SCAN": 53.5, "PBEsol": 52.5, "LDA": 51.9}, {"member": "Ta (bcc), with 12.0 for each 100 of all its sites", "note": "Spin–orbit coupling, which these values lack, raised the resistivity of a lone defect of their sort by 19% in our other runs.", "r²SCAN": 12.2, "PBEsol": 10.5, "LDA": 9.9}, {"member": "W (bcc), with 12.0 for each 100 of all its sites", "note": "Spin–orbit coupling, which these values lack, raised the resistivity of a lone defect of their sort by 40% in our other runs.", "r²SCAN": 18.7, "PBEsol": 16.3, "LDA": 14.9}], "agreement": {"margin": 2.0, "all methods": {"on_each_member's_sign": {"agree": 7, "disagree": 0}, "on_each_pair's_order": {"agree": 20, "disagree": 0, "too_close_to_tell": 1}}, "PBEsol against r²SCAN": {"on_each_member's_sign": {"agree": 7, "disagree": 0}, "on_each_pair's_order": {"agree": 20, "disagree": 0, "too_close_to_tell": 1}, "mean_difference": -1.53, "mean_absolute_difference_as_percent_of_the_mean_size": 3.3, "mean_absolute_difference_in_changes_between_members_as_percent_of_their_mean_size": 1.7}, "LDA against r²SCAN": {"on_each_member's_sign": {"agree": 7, "disagree": 0}, "on_each_pair's_order": {"agree": 20, "disagree": 0, "too_close_to_tell": 1}, "mean_difference": -1.97, "mean_absolute_difference_as_percent_of_the_mean_size": 4.3, "mean_absolute_difference_in_changes_between_members_as_percent_of_their_mean_size": 2.5}}}]}